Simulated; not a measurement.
{"formula": "Na2BaPa2O7", "space_group": "I4/mmm", "property": "spin–orbit splittings at the band edges", "method": {"name": "r²SCAN with spin–orbit coupling", "program": "dft", "known_error": "In our tests on 11 semiconductors with no atom heavier than tellurium, r²SCAN's split-off energies were typically 5% under the measured ones (in Carrier and Wei, arXiv:cond-mat/0403409), while its gaps are usually too narrow, and its spin splittings have had only one test against measurement (Sakano et al., arXiv:1205.3005)."}, "notes": ["The bands, and so the gap, were made self-consistent with spin–orbit coupling, with no atom moved.", "The crystal has an inversion, which with time reversal keeps every level twofold, so no band's spins are split.", "Coordinates of k are in the reciprocal axes of the conventional cell.", "The remaining notes are on the crystal's structure and ground state.", "Few compounds of Pa have been made, so a missing competing phase is likelier than usual.", "Where empty 5f levels set the gap, that in r²SCAN can be far narrower than a hybrid functional's, and we haven't tested it against measurement.", "With spin–orbit coupling a gap in r²SCAN is usually too narrow, so it needn't be nearer the real one than the gap without."], "values": {"r²SCAN_gap_without_the_coupling_eV": 3.58, "r²SCAN_gap_with_the_coupling_eV": 3.03, "valence_top_at": "Γ", "conduction_bottom_at": "zone-boundary point k = (0.5, 0.5, 0)", "valence_spin_splitting_meV": 0, "valence_spin_splitting_coefficient_α_eV_Å": 0, "conduction_spin_splitting_meV": 0, "conduction_spin_splitting_coefficient_α_eV_Å": 0}, "structure": {"cell": {"a": 4.398, "c": 20.338}, "sites": [["Na", "4d", 0, 0.5, 0.25], ["Ba", "2a", 0, 0, 0], ["Pa", "4e", 0, 0, 0.391], ["O", "2b", 0, 0, 0.5], ["O", "4e", 0, 0, 0.2901], ["O", "8g", 0, 0.5, 0.0969]], "relaxed_in": "r²SCAN", "starting_structure": "a calculated one from the Alexandria database"}, "ground_state": {"method": "r²SCAN", "program": "dft", "energy_above_hull_meV_per_atom": 7, "magnetic_order": "none"}, "notes_on_the_results": {"notes": ["Without the coupling, neither edge is a threefold level that lies clear of the other bands, so no split-off energy is given."]}, "run_times": {"this_property": ["r²SCAN+SOC single point with band energies (12 atoms, 64 k-points, with a search for the band edges over many further k-points): 15 s on 16 vCPUs (Intel Xeon)."]}}